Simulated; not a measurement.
{"formula": "Sc2VO5", "space_group": "Pna2_1", "property": "surface energy and band edges", "of": {"face": "(1 1 0)", "termination": "VO2, with Sc at 0.27 Å beneath it as cut"}, "method": {"name": "r²SCAN+U (U = 1 eV on V) on a slab", "program": "dft"}, "notes": ["The cut breaks 10.8 V–O (2.02 to 2.24 Å) and 7.2 Sc–O (2.02 to 2.37 Å) bonds per nm², for the two new faces together.", "In the slab, the orbitals that have a U started from the crystal's own filling. The free atoms were slightly shaken. The outer ions' other fillings weren't searched, and one may lie lower.", "The slab is bare and stoichiometric. A learned potential (PET-OMat) chose its cut and starting positions, from which r²SCAN+U relaxed it.", "The remaining notes are on the crystal's structure and ground state.", "r²SCAN+U can choose the wrong magnetic order, or give one to a crystal that really has none.", "A U can give moments to a compound with one d electron that really has none, as it does the metal SrVO₃, and VO₂, whose ions really pair.", "With a U, an order of the d orbitals can distort a crystal far more than it really does."], "caution": "Some of these results are doubtful; see the notes after them.", "structure": {"cell": {"a": 7.054, "b": 14.578, "c": 3.425}, "sites": [["Sc", "4a", 0.0763, 0.0923, 0], ["Sc", "4a", 0.1493, 0.7333, 0.002], ["V", "4a", 0.1242, 0.4265, 0.0249], ["O", "4a", 0.0767, 0.4545, 0.5065], ["O", "4a", 0.0828, 0.1839, 0.4992], ["O", "4a", 0.1115, 0.6523, 0.5008], ["O", "4a", 0.1462, 0.0051, 0.5019], ["O", "4a", 0.2116, 0.8309, 0.4975]], "relaxed_in": "r²SCAN+U (U = 1 eV on V)", "starting_structure": "a calculated one from the Alexandria database", "slab": {"atoms": 64, "thickness_A": 12.7, "surface_cell": {"a": 3.43, "b": 16.2, "gamma": 90.0}}}, "values": {"surface_energy_J_per_m2": null, "ionisation_energy_eV": null, "electron_affinity_eV": null}, "ground_state": {"method": "r²SCAN+U", "program": "dft", "energy_above_hull_meV_per_atom": 32, "magnetic_order": "ferromagnetic", "kind_of_order_is_decided_in_this_method": false}, "notes_on_the_results": {"notes": ["The slab, or the cell that it's set against, may not have kept the crystal's state of spins and orbitals. So its figures are unreliable, and none is given as a value.", "The remaining notes are on the crystal's structure and ground state.", "The crystal's relaxation began in space group Pnma with 32 atoms in the primitive cell, and didn't keep that symmetry.", "Another structure of this formula, one from the Materials Project in space group C2, lies 29 meV per atom below the crystal.", "The magnetic order is undecided, since the lowest states are too close to rank with confidence."], "on_the_method": {"known_error": "None applies, since it gives no value."}}, "run_times": {"this_property": ["The learned potential PET-OMat, first guess at the structure, which DFT may not use (32 atoms): 13 s on 4 vCPUs (AMD EPYC).", "The learned potential PET-OMat, screening and relaxations of candidate slabs, 4 runs: from 1.9 min (at most 96 atoms, 1 face) to 11 min (at most 200 atoms, 8 faces) on 16 vCPUs (AMD EPYC), summing to 20 min.", "r²SCAN+U relaxation in a fixed cell, 6 runs (spin-polarised): from 1.8 min (32 atoms, 108 k-points, 7 steps) to 11 min (96 atoms, 14 k-points, cell with vacuum, 8 steps) on 16 vCPUs (AMD EPYC), summing to 23 min.", "r²SCAN+U single point, 6 runs (spin-polarised): from 31 s (32 atoms, 108 k-points) to 3.7 min (96 atoms, 18 k-points, cell with vacuum) on 16 vCPUs, summing to 8.7 min.", "r²SCAN+U single point with band energies (32 atoms, 72 k-points, bands at 1 k-point, spin-polarised): 21 s on 16 vCPUs (AMD EPYC).", "r²SCAN+U single point with band energies (32 atoms, 24 k-points, bands at 1 k-point, spin-polarised): 54 s on 4 vCPUs (Intel Xeon).", "HSE06 single point with band energies (32 atoms, 24 k-points, bands at 6 k-points, spin-polarised): 2.2 min on 16 vCPUs (AMD EPYC).", "Together these used 15 vCPU-hours.", "These runs were for 3 cuts of its faces together."]}}